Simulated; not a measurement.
{"formula": "NaEu(CO3)2", "space_group": "Pmc2_1", "property": "band gap", "method": {"name": "HSE06, without phonons or spin–orbit coupling", "program": "dft", "known_error": "We have no test on trivalent europium, whose empty 4f level may set the gap, and in our tests on three chalcogenides of divalent europium, whose gaps start from 4f levels, HSE06 was 1 to 1.5 eV narrower than the measured gap."}, "notes": ["The least direct gap is taken within one spin.", "HSE06 with spin–orbit coupling isn't set up here for magnets.", "Spin–orbit coupling, which is left out, splits a partly filled f shell, and may change this gap markedly.", "Coordinates of k are in the reciprocal axes of the conventional cell.", "The remaining notes are on the crystal's structure and ground state.", "r²SCAN puts Eu's filled 4f levels too high, which narrows the gap of a compound of divalent Eu or closes it, and its volume can be 5% too small. It also binds trivalent Eu too weakly, by about 0.6 eV for each Eu atom beyond its usual error, in our test against measurement.", "r²SCAN can choose the wrong magnetic order, or give one to a crystal that really has none."], "caution": "The crystal's structure or ground state is in some doubt; see the notes after the results.", "values": {"band_gap_eV": 2.19, "gap_type": "indirect", "valence_top_at": "zone-boundary point k = (0, 0.5, 0)", "conduction_bottom_at": "zone-boundary point k = (0.5, 0, 0)", "least_direct_gap_eV": 2.27, "least_direct_gap_at": "zone-boundary point k = (0, 0.5, 0)", "band_gap_with_spin_orbit_eV": null}, "structure": {"cell": {"a": 5.11, "b": 6.359, "c": 6.996}, "sites": [["Na", "2a", 0, 0.0288, 0], ["Eu", "2b", 0.5, 0.3643, 0.3057], ["C", "2a", 0, 0.4729, 0.9724], ["C", "2b", 0.5, 0.082, 0.7166], ["O", "2a", 0, 0.3466, 0.3923], ["O", "2b", 0.5, 0.2658, 0.6412], ["O", "4c", 0.2207, 0.3823, 0.0064], ["O", "4c", 0.2876, 0.0164, 0.2531]], "relaxed_in": "r²SCAN", "starting_structure": "a guess, made by putting other elements into another crystal's structure, and relaxing or resizing it with learned potentials"}, "ground_state": {"method": "r²SCAN", "program": "dft", "energy_above_hull_meV_per_atom": 0, "band_gap_eV": 0.26, "magnetic_order": "ferromagnetic"}, "notes_on_the_results": {"notes": ["Both edges belong to the majority spin.", "The remaining notes are on the crystal's structure and ground state.", "Its Eu has a moment of about 6 μB, which marks it as trivalent, or nearly so. The real trivalent ion has no moment in its ground state, since its orbital moment, which is left out here, cancels its spin. r²SCAN also puts its one empty majority-spin 4f level at or just above the Fermi level, which closes any real gap or makes it far too narrow."]}, "run_times": {"this_property": ["HSE06 single point with band energies (20 atoms, 36 k-points, bands at 8 k-points, spin-polarised): 36 s on 16 vCPUs (AMD EPYC)."]}}